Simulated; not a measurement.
{"material": "amorphous SiO₂/largely crystalline HfO₂ with an oxide layer of 75% V and 25% Y", "family": "dipole layers between amorphous silica and largely crystalline hafnia", "design": {"dopant": "V", "codopant": "Y", "share": 25}, "added_cations_1e14_per_cm2": {"V": 5.44, "Y": 1.81}, "method": "Learned potentials made this structure. NEP89 quenched the two films, and PET-MAD relaxed them, and then, with every mass set to 25 u, melted the middle of the stack at 5000 K, held it at 3200 K for 4.5 ps, cooled it to 1400 K in 9 ps and then to 100 K, and relaxed it. r²SCAN at 500 eV (PAW, Γ point, dipole correction) then relaxed it for up to 12 steps, towards 0.12 eV/Å. Atoms tagged 0 stayed where the potentials put them, and those tagged 2 moved as one body. The undoped stacks' and crystalline oxides' values were calculated beforehand in the DFT code, with the same PAW files. A threshold shift is the vacuum step of a blank, which is the same stack with a layer of HfO₂, less this stack's.", "check_against_measurements": "This method missed its check: for six elements, differences between mean shifts were 0.32 V off, where 0.25 was allowed and predicting no change gives 0.44. That supports a large change's direction, and not its size. The other quantities are unchecked. No measured shift was compared for V. Measured with Y alone, in other stacks: −0.14 V for 0.1 nm of its oxide, and −0.22 V for 0.7 nm (Zheng et al., IEEE Transactions on Electron Devices, 2022).", "limits": "There is no silicon channel, gate metal or fixed charge, and the layer was put at the interface by hand. The potentials have no explicit long-range electrostatics. PET-MAD's energies favour large dipoles more than r²SCAN's do, so it probably exaggerates differences between layers. The slab's free faces can set its gap. The melt's height is fixed by an assumed volume for each oxide, which the added thickness mostly repeats.", "note": "This is one small glass. Its step scatters from glass to glass by 0.6 to 1.2 V, depending on the layer, so only the mean of many is a prediction. A state's shares are as the DFT code divides it among the atoms, and another division would give other shares.", "zero_of_the_shifts": "The blank only adds HfO₂ to HfO₂, which should shift nothing, yet its vacuum step lies 0.26 ± 0.05 V from that of the stack with no layer, for an unknown cause. So the zero of these shifts is unsure by about that much, and those from the blank were mostly more negative than the measured ones.", "threshold_shift_of_all_cells_V": {"mean": -0.318, "standard_error": 0.074, "cells": 126, "mean_from_the_stack_with_no_layer": -0.05}, "r2SCAN": {"vacuum_step_hafnia_less_silica_eV": -0.479, "slab_gap_eV": 1.985, "highest_filled_state_shares": {"Si": 0.0, "O": 0.96, "Hf": 0.04, "V": 0.0, "Y": 0.0}, "lowest_empty_state_shares": {"Si": 0.0, "O": 0.26, "Hf": 0.04, "V": 0.7, "Y": 0.0}, "threshold_shift_V": -1.214, "largest_force_left_eV_per_angstrom": 0.118, "dopants": {"V": {"effective_coordination_number": 3.81, "oxygen_bond_angstrom": 1.717, "share_of_its_oxygens_on_Si": 0.08, "share_of_its_oxygens_on_Hf": 0.79}, "Y": {"effective_coordination_number": 4.84, "oxygen_bond_angstrom": 2.236, "share_of_its_oxygens_on_Si": 0.33, "share_of_its_oxygens_on_Hf": 0.56}}, "Si_O_Si_bridges": 44, "oxygens_on_one_Si": 8, "O_O_bonds": 0}, "structure_from_the_learned_potentials": {"cell_angstrom": [10.5, 10.5, 30.0], "elements": "Si O O O O O Si O O O O O Si Si O Si O O O Si O O O Si O Si Si Si O O Si Si O Si Si Si O O O Si Si O Si O O Si O O O O O Si O Si O O O O Si O Si O Si O O O O O O O O O O O O O O O Hf Hf O O O O O Hf Hf Hf Hf O O O O O O O Hf O Hf Hf O Hf O Hf Hf O O O O O Hf O O O O O O Hf O O O Hf O O Hf Hf O Hf O O Hf O Hf Hf O Hf O O O O O O Hf Hf O V O O O O O O O V O V Y O O O V O O O O Y O V V O", "tags": "11011111001111111000010010000111011000100000100000101010101000101110011111122212122121211121221121222221222111211212211212111112221221221112221111111111111111111111111111", "positions_angstrom": [[9.992, 1.106, 11.769], [1.585, 4.313, 16.274], [5.498, 1.942, 7.859], [5.199, 7.859, 11.962], [8.615, 1.724, 12.395], [3.57, 7.932, 9.913], [2.494, 6.818, 9.473], [2.151, 2.606, 14.486], [8.62, 5.064, 6.76], [3.021, 6.167, 8.066], [3.56, 1.428, 12.593], [7.489, 3.666, 11.023], [4.862, 8.616, 10.541], [7.225, 2.576, 12.192], [4.547, 5.227, 11.905], [9.722, 5.38, 13.306], [7.054, 6.144, 11.562], [2.45, 4.68, 5.856], [6.457, 4.384, 8.088], [3.416, 8.642, 6.32], [3.221, 0.674, 7.499], [8.283, 5.685, 9.334], [1.993, 8.897, 7.116], [6.089, 3.212, 7.037], [3.119, 8.638, 14.012], [8.752, 9.887, 7.382], [2.376, 6.126, 6.551], [6.188, 8.374, 7.871], [5.011, 3.895, 6.033], [3.852, 1.764, 9.987], [2.9, 5.196, 12.059], [4.535, 1.149, 11.33], [9.232, 0.253, 6.082], [8.122, 5.141, 10.854], [0.841, 3.315, 15.201], [0.744, 7.982, 7.643], [3.233, 3.182, 7.852], [9.786, 8.64, 7.554], [1.073, 7.554, 9.175], [7.53, 5.58, 7.875], [8.826, 3.444, 6.661], [0.48, 1.343, 7.699], [0.002, 1.269, 6.14], [3.533, 9.895, 5.29], [2.301, 5.787, 10.675], [3.462, 3.5, 6.253], [7.404, 2.807, 6.189], [4.726, 8.61, 7.254], [8.807, 0.345, 8.701], [3.287, 2.171, 5.346], [2.917, 9.367, 17.48], [3.953, 1.818, 8.401], [9.885, 9.974, 11.833], [2.821, 0.724, 5.893], [2.397, 3.67, 12.075], [9.991, 2.781, 5.733], [6.025, 1.671, 11.57], [9.069, 2.975, 8.203], [5.668, 6.309, 12.321], [6.768, 6.92, 7.453], [9.789, 1.638, 8.76], [0.836, 6.633, 6.713], [2.218, 2.296, 12.9], [7.237, 9.408, 7.207], [4.553, 10.079, 11.04], [10.236, 1.745, 10.289], [0.841, 1.531, 12.555], [3.229, 7.18, 5.639], [1.272, 0.677, 5.379], [9.512, 5.137, 11.693], [6.723, 3.085, 13.667], [6.086, 8.53, 9.488], [7.59, 1.566, 16.745], [8.906, 5.386, 21.018], [4.849, 0.578, 18.398], [10.074, 5.455, 24.661], [2.017, 5.461, 24.7], [7.585, 3.713, 22.892], [9.474, 0.872, 17.115], [0.869, 0.206, 24.281], [8.342, 9.072, 21.084], [10.112, 3.705, 22.703], [2.018, 8.955, 24.7], [8.946, 7.53, 18.518], [4.819, 5.467, 24.642], [0.373, 0.987, 20.585], [3.45, 8.96, 23.166], [9.44, 3.663, 20.049], [1.654, 7.452, 14.516], [3.579, 8.879, 21.042], [4.82, 1.966, 24.644], [1.355, 7.556, 18.752], [10.111, 7.207, 22.704], [4.86, 7.212, 22.683], [4.428, 0.232, 15.675], [7.708, 3.409, 19.069], [8.702, 5.463, 23.188], [0.188, 4.277, 14.027], [8.702, 1.963, 23.188], [0.87, 7.208, 24.282], [7.587, 7.215, 22.892], [6.11, 0.215, 24.275], [4.819, 8.964, 24.64], [5.064, 8.632, 14.135], [0.871, 3.707, 24.282], [2.331, 0.207, 22.882], [4.859, 3.71, 22.687], [4.234, 7.22, 18.587], [2.762, 1.842, 17.134], [3.567, 5.544, 21.008], [6.112, 3.714, 24.275], [10.347, 2.206, 15.85], [2.252, 0.205, 19.607], [7.259, 5.465, 24.705], [3.5, 1.952, 21.086], [2.334, 3.71, 22.885], [10.074, 8.963, 24.66], [8.331, 7.164, 20.352], [1.06, 2.988, 20.425], [2.021, 1.956, 24.7], [2.524, 4.77, 18.557], [6.112, 7.215, 24.272], [4.68, 5.461, 16.51], [5.72, 6.531, 13.924], [4.676, 7.214, 20.569], [3.604, 3.69, 17.16], [10.109, 1.637, 18.797], [3.451, 1.96, 23.168], [7.262, 1.966, 24.71], [7.583, 0.216, 22.894], [2.956, 3.744, 20.31], [7.259, 8.966, 24.706], [3.45, 5.462, 23.168], [4.242, 0.21, 20.411], [2.331, 7.21, 22.881], [8.701, 8.966, 23.186], [6.174, 1.324, 20.459], [9.043, 1.825, 21.071], [0.44, 9.888, 17.415], [4.858, 0.213, 22.687], [10.079, 1.957, 24.656], [10.11, 0.203, 22.701], [0.971, 5.847, 17.671], [6.376, 2.207, 18.396], [7.802, 0.206, 18.855], [1.287, 9.284, 18.736], [8.627, 9.372, 16.47], [0.129, 9.571, 19.979], [10.462, 6.904, 13.24], [4.513, 3.271, 18.928], [0.416, 9.154, 14.303], [2.504, 6.923, 16.309], [8.36, 5.371, 14.093], [9.807, 8.697, 13.122], [10.409, 6.985, 16.187], [8.867, 7.733, 16.792], [6.24, 1.363, 15.025], [5.485, 3.019, 16.507], [10.155, 4.812, 18.583], [5.148, 8.12, 16.109], [7.24, 10.408, 20.376], [6.094, 10.17, 13.757], [5.906, 9.315, 20.216], [6.506, 6.658, 20.19], [8.35, 8.609, 13.73], [6.675, 5.018, 15.26], [2.483, 6.028, 13.365], [3.634, 0.348, 17.141], [4.141, 7.058, 16.927], [7.59, 6.752, 16.353]]}, "structure_after_r2SCAN": {"cell_angstrom": [10.5, 10.5, 30.0], "elements": "Si O O O O O Si O O O O O Si Si O Si O O O Si O O O Si O Si Si Si O O Si Si O Si Si Si O O O Si Si O Si O O Si O O O O O Si O Si O O O O Si O Si O Si O O O O O O O O O O O O O O O Hf Hf O O O O O Hf Hf Hf Hf O O O O O O O Hf O Hf Hf O Hf O Hf Hf O O O O O Hf O O O O O O Hf O O O Hf O O Hf Hf O Hf O O Hf O Hf Hf O Hf O O O O O O Hf Hf O V O O O O O O O V O V Y O O O V O O O O Y O V V O", "tags": "11011111001111111000010010000111011000100000100000101010101000101110011111122212122121211121221121222221222111211212211212111112221221221112221111111111111111111111111111", "positions_angstrom": [[10.056, 1.145, 11.75], [1.83, 4.46, 16.193], [5.498, 1.942, 7.859], [5.284, 7.891, 11.94], [8.656, 1.724, 12.363], [3.592, 7.954, 9.913], [2.513, 6.838, 9.471], [2.286, 2.67, 14.443], [8.62, 5.064, 6.76], [3.021, 6.167, 8.066], [3.604, 1.422, 12.564], [7.589, 3.681, 10.96], [4.892, 8.632, 10.53], [7.284, 2.604, 12.128], [4.647, 5.282, 11.866], [9.877, 5.447, 13.237], [7.148, 6.16, 11.556], [2.45, 4.68, 5.856], [6.457, 4.384, 8.088], [3.416, 8.642, 6.32], [3.221, 0.674, 7.499], [8.316, 5.71, 9.308], [1.993, 8.897, 7.116], [6.089, 3.212, 7.037], [3.283, 8.731, 13.961], [8.752, 9.887, 7.382], [2.376, 6.126, 6.551], [6.188, 8.374, 7.871], [5.011, 3.895, 6.033], [3.854, 1.76, 9.98], [3.005, 5.23, 12.039], [4.582, 1.17, 11.307], [9.232, 0.253, 6.082], [8.205, 5.163, 10.829], [1.036, 3.453, 15.169], [0.744, 7.982, 7.643], [3.233, 3.182, 7.852], [9.786, 8.64, 7.554], [1.087, 7.567, 9.177], [7.53, 5.58, 7.875], [8.826, 3.444, 6.661], [0.48, 1.343, 7.699], [0.002, 1.269, 6.14], [3.533, 9.895, 5.29], [2.35, 5.813, 10.677], [3.462, 3.5, 6.253], [7.404, 2.807, 6.189], [4.726, 8.61, 7.254], [8.807, 0.345, 8.701], [3.287, 2.171, 5.346], [3.199, 9.507, 17.449], [3.953, 1.818, 8.401], [9.986, 10.014, 11.776], [2.821, 0.724, 5.893], [2.521, 3.699, 12.039], [9.991, 2.781, 5.733], [6.063, 1.734, 11.493], [9.069, 2.975, 8.203], [5.766, 6.349, 12.317], [6.768, 6.92, 7.453], [9.789, 1.638, 8.76], [0.836, 6.633, 6.713], [2.296, 2.335, 12.868], [7.237, 9.408, 7.207], [4.613, 10.1, 11.021], [10.276, 1.774, 10.269], [0.886, 1.617, 12.541], [3.229, 7.18, 5.639], [1.272, 0.677, 5.379], [9.614, 5.165, 11.638], [6.817, 3.149, 13.589], [6.112, 8.528, 9.48], [7.835, 1.726, 16.691], [9.24, 5.677, 20.917], [5.172, 0.762, 18.306], [10.421, 5.764, 24.558], [2.364, 5.77, 24.597], [7.932, 4.022, 22.789], [9.713, 1.004, 17.091], [1.216, 0.515, 24.178], [8.707, 9.393, 20.988], [10.458, 4.014, 22.601], [2.365, 9.264, 24.597], [9.288, 7.75, 18.414], [5.166, 5.776, 24.539], [0.732, 1.243, 20.487], [3.796, 9.269, 23.063], [9.734, 3.928, 19.997], [1.823, 7.545, 14.465], [3.919, 9.159, 20.931], [5.167, 2.275, 24.541], [1.635, 7.717, 18.701], [10.458, 7.516, 22.601], [5.207, 7.521, 22.581], [4.657, 0.35, 15.628], [8.023, 3.645, 18.958], [9.049, 5.772, 23.085], [0.363, 4.381, 13.977], [9.048, 2.272, 23.085], [1.216, 7.517, 24.18], [7.934, 7.524, 22.79], [6.457, 0.524, 24.173], [5.166, 9.273, 24.537], [5.235, 8.755, 14.078], [1.218, 4.016, 24.18], [2.678, 0.516, 22.779], [5.206, 4.019, 22.584], [4.535, 7.426, 18.526], [3.038, 2.003, 17.069], [3.931, 5.833, 20.907], [6.458, 4.023, 24.172], [10.532, 2.369, 15.827], [2.592, 0.457, 19.477], [7.606, 5.774, 24.602], [3.806, 2.234, 20.991], [2.68, 4.019, 22.782], [10.421, 9.272, 24.557], [8.712, 7.476, 20.284], [1.368, 3.255, 20.326], [2.368, 2.265, 24.597], [2.81, 4.978, 18.47], [6.458, 7.524, 24.17], [4.931, 5.637, 16.492], [5.856, 6.594, 13.909], [5.042, 7.506, 20.495], [3.864, 3.854, 17.084], [10.444, 1.784, 18.714], [3.798, 2.268, 23.065], [7.609, 2.275, 24.607], [7.93, 0.525, 22.791], [3.276, 4.028, 20.244], [7.606, 9.275, 24.603], [3.796, 5.771, 23.065], [4.554, 0.497, 20.322], [2.678, 7.519, 22.778], [9.048, 9.274, 23.084], [6.488, 1.645, 20.361], [9.363, 2.086, 20.966], [0.674, 10.005, 17.407], [5.205, 0.522, 22.584], [10.426, 2.266, 24.554], [10.456, 0.512, 22.598], [1.258, 6.026, 17.598], [6.677, 2.445, 18.331], [8.14, 0.456, 18.81], [1.6, 9.447, 18.695], [8.88, 9.536, 16.347], [0.555, 9.76, 20.024], [10.61, 6.969, 13.132], [4.79, 3.471, 18.836], [0.551, 9.219, 14.216], [2.766, 7.082, 16.234], [8.529, 5.451, 14.043], [9.936, 8.734, 13.056], [10.692, 7.128, 16.076], [9.15, 7.9, 16.694], [6.485, 1.457, 14.995], [5.74, 3.199, 16.404], [10.433, 5.002, 18.482], [5.425, 8.274, 16.045], [7.575, 10.729, 20.347], [6.249, 10.289, 13.66], [6.261, 9.628, 20.215], [6.887, 7.016, 20.079], [8.488, 8.629, 13.691], [6.891, 5.136, 15.275], [2.623, 6.072, 13.349], [3.896, 0.506, 17.111], [4.393, 7.243, 16.877], [7.878, 6.899, 16.294]]}, "run_times": ["melt and quench of 2 cells with the learned potential PET-MAD, 64 runs (170 atoms): 2,615 to 6,395 s each on 4 vCPUs (AMD EPYC, Intel Xeon).", "r²SCAN relaxation, 128 runs (170 atoms): 99 to 728 s each on 16 vCPUs (AMD EPYC, Intel Xeon).", "HSE06 single point, 4 runs (170 atoms): 606 to 1,028 s each on 16 vCPUs (AMD EPYC, Intel Xeon)."]}